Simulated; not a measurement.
{"formula": "KPdInCl6", "space_group": "P312", "property": "refractive index and optical absorption", "method": {"name": "r²SCAN+rVV10 by independent particles, moved to HSE06's gap, without excitons, local fields, phonons or spin–orbit coupling", "program": "dft", "known_error": "We have no test on magnets, and in our tests on 54 other crystals with direct gaps over 1.2 eV, it missed the refractive index measured below the gap by 3% on average."}, "notes": ["In a magnet one shift for all transitions is crude, and those within an ion's own shell, which colour many such crystals, are missing.", "Spin–orbit coupling, which is left out, may change the gap and this spectrum.", "The onsets share the error of HSE06's gap. In our one test on a magnet of a 4d or 5d metal HSE06's gap was about 2 eV wider than the measured one, and in 44 magnetic insulators of 3d metals it missed by 0.7 eV on average.", "The remaining notes are on the crystal's structure and ground state.", "Without a U, the gap in r²SCAN+rVV10 of a compound with moments on an open d shell can be several times too narrow.", "r²SCAN+rVV10 can choose the wrong magnetic order, or give one to a crystal that really has none."], "caution": "Some of these results are doubtful; see the notes after them.", "values": {"refractive_index_at_long_wavelengths": 1.8, "electronic_permittivity": 3.24, "refractive_index_at_589_nm": 1.85, "refractive_index_at_589_nm_by_polarisation": {"across c": 1.87, "along c": 1.81}, "birefringence_at_long_wavelengths": 0.044, "birefringence_at_589_nm": 0.059, "abbe_number": 17, "onset_of_direct_absorption_at_1_per_μm_eV": 2.79, "onset_above_band_gap_eV": 0.05, "onset_of_direct_absorption_at_10_per_μm_eV": 4.31, "direct_absorption_at_589_nm_per_μm": 0, "efficiency_of_an_ideal_solar_cell_0.5_μm_thick_by_direct_absorption_percent": 3.2}, "structure": {"cell": {"a": 6.514, "c": 6.756}, "sites": [["K", "1a", 0, 0, 0], ["Pd", "1d", "1/3", "2/3", 0.5], ["In", "1f", "2/3", "1/3", 0.5], ["Cl", "6l", 0.001, 0.3664, 0.713]], "relaxed_in": "r²SCAN+rVV10", "starting_structure": "a calculated one from the Alexandria database"}, "ground_state": {"method": "r²SCAN+rVV10", "program": "dft", "energy_above_hull_meV_per_atom": 35, "magnetic_order": "antiferromagnetic"}, "notes_on_the_results": {"notes": ["Every transition is moved up by 1.22 eV, which makes the least direct gap 2.78 eV, as in HSE06. The band gap in HSE06 is 2.74 eV, and without phonons nothing is absorbed between the two.", "The transition across r²SCAN+rVV10's least direct gap is weak: its Kane energy 2|p|²/m is 0.01 eV, as a mean over polarisations (0.02 across c and 0.00 along c). No transition at that point up to 3.0 eV higher has a mean Kane energy of 1 eV.", "The polarisations' onsets lie close together: their spread, from where one reaches 1 per μm to where all do, is 0.04 eV.", "Up to 10 eV, the mean ε₂, smoothed by 0.1 eV, has 5 peaks, of which the lowest in energy and the most prominent are 0.51 at 3.7 eV, 2.4 at 5.0 eV, 2.0 at 7.1 eV and 2.8 at 8.8 eV.", "Sunlight (AM1.5G) offers 3.7 mA/cm² above the band gap of 2.74 eV, of which a film 500 nm thick on a mirror, with no reflection at its front, absorbs 1.4. With only the radiative loss of a perfect absorber with that gap, a film's efficiency would be 3.2%.", "The order of its spins splits polarisations that the given structure makes alike, so the spread of the onsets is unsure, and the birefringence may owe something to that order."]}, "run_times": {"this_property": ["HSE06 single point with band energies (18 atoms, 18 k-points, bands at 10 k-points, spin-polarised): 3.3 min on 16 vCPUs (Intel Xeon).", "r²SCAN+rVV10 single point with independent-particle optics (18 atoms, 96 k-points, 181 bands, k·p interpolation between the k-points, spin-polarised): 3.7 min on 16 vCPUs (Intel Xeon).", "r²SCAN+rVV10 single point with independent-particle optics (18 atoms, 96 k-points, 1 k-point for the optics, 43 empty bands, spin-polarised): 2.1 min on 16 vCPUs (Intel Xeon).", "Together these used 2.4 vCPU-hours."]}}